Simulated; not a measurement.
{"material": "amorphous Co₅₁Fe₂₉P₂₀", "nominal_atomic_percent": {"Co": 51.0, "Fe": 29.0, "P": 20.0}, "how_its_cells_were_made": "The learned potential PET-OMat-S 1.0 cooled 4 melts of about 100 atoms (starting temperature 1700 to 1800 K) at 18 to 19 K/ps, with its pressure corrected to DFT's, to 45% of their starting temperature, and then to 300 K in a few ps. VASP, in r²SCAN at one k-point, with collinear spin from a ferromagnetic start, then relaxed each glass's atoms and volume at 0 K. So fast a quench leaves more disorder than a real glass has, and the composition may really crystallise or unmix.", "cell": "Number 4 of 4. One cell's values scatter about the glass's.", "atoms_in_the_cell": {"Co": 52, "Fe": 29, "P": 20}, "structure": {"method": "A learned potential's quench, relaxed in r²SCAN by VASP.", "cubic_cell_side_angstrom": 10.438, "positions_angstrom": {"Co": [[0.36, 9.66, 3.18], [5.9, 5.95, 6.68], [7.57, 10.42, 7.17], [5.69, 8.16, 10.25], [3.97, 1.96, 7.03], [4.59, 8.64, 2.34], [3.73, 6.01, 7.96], [8.81, 9.36, 1.9], [3.24, 3.67, 1.78], [9.42, 9.1, 6.91], [1.33, 6.24, 3.25], [2.22, 0.16, 4.24], [6.54, 0.27, 9.67], [9.71, 5.25, 3.99], [0.28, 10.42, 0.81], [4.6, 1.62, 9.27], [5.09, 3.98, 8.24], [10.15, 6.97, 7.75], [1.48, 4.25, 4.98], [3.11, 6.2, 5.21], [2.51, 8.19, 3.85], [1.58, 1.56, 2.33], [10.28, 0.58, 5.37], [4.24, 0.61, 2.81], [1.58, 5.17, 7.36], [9.55, 3.05, 4.72], [1.57, 9.18, 6.19], [5.13, 2.77, 3.38], [0.73, 7.97, 1.53], [3.32, 2.2, 4.76], [8.57, 3.31, 2.14], [7.72, 4.76, 5.42], [9.46, 1.13, 3.07], [6.37, 10.03, 1.58], [5.79, 3.19, 5.79], [8.74, 7.15, 5.68], [5.57, 0.62, 5.51], [10.07, 5.66, 1.33], [3.83, 6.06, 2.58], [8.29, 1.08, 0.78], [3.37, 8.21, 9.05], [2.42, 9.78, 2.01], [9.15, 10.23, 9.05], [7.02, 8.0, 2.97], [5.41, 5.1, 4.31], [7.84, 7.01, 0.76], [9.52, 2.16, 7.42], [4.28, 10.05, 0.19], [0.78, 6.67, 5.49], [9.79, 7.97, 10.14], [5.69, 4.55, 1.59], [0.9, 8.96, 8.63]], "Fe": [[8.25, 9.85, 4.46], [4.85, 7.54, 4.39], [1.35, 3.59, 0.24], [7.56, 3.8, 7.73], [5.51, 1.75, 1.17], [6.51, 8.63, 5.97], [1.4, 6.63, 9.68], [9.89, 4.72, 6.45], [3.08, 7.71, 0.92], [2.73, 3.3, 8.69], [7.84, 1.78, 5.57], [9.26, 3.29, 9.95], [6.26, 1.84, 7.66], [3.66, 4.2, 6.33], [2.84, 1.54, 0.38], [7.72, 7.96, 8.4], [9.47, 7.4, 3.08], [0.7, 1.52, 9.36], [2.69, 0.36, 8.33], [0.66, 3.81, 2.7], [9.25, 5.7, 9.43], [3.98, 5.68, 10.35], [1.47, 2.47, 6.73], [3.95, 8.28, 6.5], [5.09, 10.01, 7.9], [7.07, 1.23, 3.18], [6.68, 3.14, 10.01], [7.61, 5.53, 2.79], [6.37, 5.76, 9.34]], "P": [[6.94, 6.66, 4.66], [4.44, 3.47, 10.42], [0.42, 0.3, 7.44], [8.08, 5.95, 7.42], [1.99, 7.37, 7.37], [10.22, 2.15, 1.15], [5.9, 9.7, 3.82], [8.1, 1.72, 9.0], [10.3, 8.61, 4.96], [7.8, 9.11, 0.01], [1.97, 5.55, 1.28], [1.08, 2.11, 4.38], [5.7, 6.82, 1.57], [3.43, 0.05, 6.06], [0.38, 3.8, 8.52], [5.38, 7.6, 8.12], [7.16, 3.47, 3.8], [3.41, 4.28, 3.87], [7.87, 4.76, 0.61], [2.09, 9.63, 10.28]]}}, "density": {"method": "The volume that VASP's r²SCAN gave after the learned potential's quench.", "known_error": "Against 31 measured amorphous metals it was 3% high on average, and its root-mean-square error in a change was 9%.", "g_per_cm3": 7.74}}